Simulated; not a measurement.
{"formula": "Cu2HgSnSe3S", "space_group": "Cm", "property": "point defect", "of": {"defect": "Se vacancy", "site": ["Se", "4b", 0.1371, 0.2431, 0.7715]}, "method": {"name": "HSE06 supercell at one k-point, with the atoms held where r²SCAN left them after a search in PBEsol, and corrected for its size", "program": "VASP 6.6.1, with our DFT code for the band gap and the permittivities, and pydefect 0.10.1 for the correction", "known_error": "Seven anion vacancies' levels were 0.5 eV from measured ones on average; those tests had no host whose gap r²SCAN closes."}, "notes": ["Charges from +2 to −2 were calculated, in a supercell of 48 atoms whose images lie 10.8 Å apart. There, at one mean-value k-point, away from Γ, VASP relaxed 14 defect structures with PBEsol, and then, with r²SCAN, the best at each charge that the defect held. A relaxation stops, often at its first step in the second functional, once it is predicted to gain under 4 meV more in the first or 8 meV in the second, and that gain is counted. One that runs out of steps may have up to 50 meV left. The size correction (after Kumagai and Oba) uses a static permittivity of 16.1 to 18.6 by axis, from our DFT code's perturbation theory with r²SCAN. That functional gives this crystal next to no gap, so the permittivity is a rough one, from a coarse k-mesh that avoids the points of high symmetry. Of two sites it is on the one that is lowest at a charge of +2, by 0.00 eV in PBEsol. Its other charges were started only there, and on another site its levels may differ.", "The remaining notes are on the crystal's structure and ground state.", "r²SCAN puts Cu's and Ag's filled d levels too high, so such a compound's gap is typically 0.6 to 1.1 eV too narrow, and can close."], "caution": "Some of these results are doubtful; see the notes after them.", "structure": {"cell": {"a": 8.185, "b": 8.199, "c": 6.979, "beta": 125.59}, "sites": [["Cu", "4b", 0, 0.2354, 0], ["Hg", "2a", 0.4898, 0, 0.4815], ["Sn", "2a", 0.9987, 0, 0.4839], ["Se", "2a", 0.611, 0, 0.1987], ["Se", "4b", 0.1371, 0.2431, 0.7715], ["S", "2a", 0.0982, 0, 0.2107]], "relaxed_in": "r²SCAN", "starting_structure": "a calculated one from the Open Quantum Materials Database"}, "values": {"host_band_gap_eV": 0.41, "stable_charges": [0], "transition_levels": []}, "ground_state": {"method": "r²SCAN", "program": "our DFT code", "energy_above_hull_meV_per_atom": 11, "magnetic_order": "none"}, "notes_on_the_results": {"notes": ["VASP then ran HSE06 on two of the defect's structures and on the perfect cell, with the atoms held. Those are the states that were stable in r²SCAN or might become so, and the hybrid hasn't tested any other charge. The valence-band top is the perfect cell's highest level, moved by r²SCAN's step from its k-point to the true top, and the gap of 0.4 eV is HSE06's by our DFT code. Spin–orbit coupling is left out, and may narrow that gap by up to a few tenths of an eV.", "The defect is neutral at every Fermi level, with no level found in the gap. No positive state was found to be stable in the gap. No negative state was found to be stable in the gap.", "Counting from the valence-band top, the study from r²SCAN's energies, in the same gap, has no level in the gap.", "At a charge of 0, its 2 nearest Cu (at first 2.43 Å away) move about 0.6 Å outwards, its nearest Sn (at first 2.58 Å away) moves about 0.35 Å inwards, and its nearest Hg (at first 2.67 Å away) moves about 0.65 Å inwards.", "In r²SCAN the crystal's bands meet or nearly do, so its step to the valence-band top is rough."]}, "run_times": {"this_property": ["Our DFT code, r²SCAN single point (8 atoms, 60 k-points): 9 s on 4 vCPUs (Intel Xeon 6975P-C).", "Our DFT code, HSE06 single point with band energies, 2 runs (8 atoms, 75 k-points): 86 s (bands at 5 k-points) and 2.2 min (bands at 3 k-points) on 16 vCPUs (AMD EPYC).", "Our DFT code, HSE06 single point (8 atoms, 75 k-points): 80 s on 16 vCPUs (AMD EPYC).", "Our DFT code, r²SCAN single point with band energies (8 atoms, 100 k-points, bands at 4 k-points): 17 s on 4 vCPUs (Intel Xeon 6975P-C).", "Our DFT code, r²SCAN DFPT permittivity and Born charges with their ground state (8 atoms, 45 k-points): 6.6 min on 4 vCPUs (AMD EPYC 9R45).", "Our DFT code, r²SCAN DFPT Γ-point phonons with their ground state (8 atoms, 45 k-points): 35 min on 4 vCPUs (AMD EPYC 9R45).", "pydefect, finite-size charge corrections, 13 runs: 2 to 3 s each on 4 vCPUs, summing to 28 s.", "Its runs, timed or not, include those on the perfect crystal, and the semilocal search for the defect's structures."]}}